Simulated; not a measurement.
{"formula": "YSc2MgN", "space_group": "P4/mmm", "property": "electric field gradients and quadrupole couplings", "method": {"name": "r²SCAN", "program": "dft", "known_error": "In our tests on 74 crystals, none a known magnet or with a U, 83 quadrupole couplings lay typically 10% from the measured ones, but small ones can be far off, and in four salts with nearly degenerate d orbitals Fe's Mössbauer splittings were mostly 1.6 to 3 times too large."}, "notes": ["The gradients are for atoms at rest. Vzz is the tensor's principal value of largest size. A coupling is the size of eQVzz/h, for the isotope's tabulated quadrupole moment Q (Stone, IAEA, INDC(NDS)-0833, 2021).", "The gradients are those of the magnetic state, whose order, uneven filling of the orbitals or slight distortion can give a site a gradient or an asymmetry that the structure's symmetry forbids. Where it makes a site's atoms differ, the largest is given. An NQR line leaves out the hyperfine field of that order, which would split it."], "caution": "Some of these results are doubtful; see the notes after them.", "structure": {"cell": {"a": 4.532, "c": 4.863}, "sites": [["Y", "1a", 0, 0, 0], ["Sc", "2e", 0, 0.5, 0.5], ["Mg", "1c", 0.5, 0.5, 0], ["N", "1b", 0, 0, 0.5]], "relaxed_in": "r²SCAN", "starting_structure": "a calculated one from the Alexandria database"}, "values": {"sites": {"Y": {"Vzz_1e21_V_per_m2": -9.95, "asymmetry": 0.0}, "Sc": {"Vzz_1e21_V_per_m2": -6.54, "asymmetry": 0.03, "Vzz_axis": "at right angles to c (towards a neighbouring N)", "isotope": "45Sc", "quadrupole_coupling_size_MHz": 34.8, "highest_NQR_line_MHz": 7.46}, "Mg": {"Vzz_1e21_V_per_m2": -0.11, "asymmetry": 0.0, "isotope": "25Mg", "quadrupole_coupling_size_MHz": 0.511, "highest_NQR_line_MHz": 0.153}, "N": {"Vzz_1e21_V_per_m2": -0.14, "asymmetry": 0.0, "isotope": "14N", "quadrupole_coupling_size_MHz": 0.068, "highest_NQR_line_MHz": 0.051}}}, "ground_state": {"method": "r²SCAN", "program": "dft", "energy_above_hull_meV_per_atom": 67, "magnetic_order": "ferromagnetic", "kind_of_order_is_decided_in_this_method": false}, "notes_on_the_results": {"notes": ["Among the atoms of Sc, Vzz lies along 2 different directions.", "At Y, Mg and N, a coarser mesh of k-points may change the gradient by up to a quarter, or by 0.04 × 10²¹ V/m² where it is small.", "The remaining notes are on the crystal's structure and ground state.", "The magnetic order is undecided, since a rougher run with opposed spins, which are slight within the atomic spheres, ended near or below parallel spins and wasn't followed up. DFT often gives a metal weak moments that the real one lacks, so this one's may not be real."]}, "run_times": {"this_property": ["r²SCAN single point with electric field gradients (5 atoms, 3,888 k-points, spin-polarised): 33 s on 16 vCPUs (Intel Xeon).", "r²SCAN single point with electric field gradients (5 atoms, 1,764 k-points, spin-polarised): 43 s on 4 vCPUs (AMD EPYC).", "Together these used 12 vCPU-minutes."]}}